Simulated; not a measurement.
{"formula": "Y2FeSbO7", "space_group": "Imma", "property": "dielectric response", "method": {"name": "r²SCAN+U (U = 2.5 eV on Fe) finite displacements for the vibrations and the Born charges, by forces and Berry phases, and HSE06 perturbation theory for the electronic permittivity, at 0 K, in its magnetic order", "program": "dft", "known_error": "In our tests of this method on magnetic insulators in which HSE06 gave a value, most of them with a U, the electronic permittivity was typically 5% from the measured one (12 crystals, whose mean errors reached 10%), and the static one typically 7% (15, many measured at room temperature, whose mean errors reached 21%)."}, "notes": ["Perturbation theory here doesn't take r²SCAN with spin, so the electronic permittivity is HSE06's, on the same structure.", "The indices and the reflectance, at normal incidence, hold well below the gap and above the vibrations, and the polarisability is by Clausius and Mossotti's relation. A single permittivity is a mean over directions, and the single index and the reflectance follow from the mean electronic permittivity. The principal indices are listed lowest first, and the birefringence is their spread.", "Tensors have x along a and y in the plane of a and b, and a Born tensor is that of the atom at its site's listed position, with a row for each direction of the field. An element's sites are numbered in the structure's order.", "The listed frequencies are harmonic, at Γ and transverse, with each degenerate set given once. Stability away from Γ wasn't calculated.", "The values leave out spin–orbit coupling.", "The remaining notes are on the crystal's structure and ground state.", "In our tests on oxides, the gap in r²SCAN with a U missed measured ones by 0.5 eV on average, and was about as often too wide as too narrow.", "r²SCAN+U can choose the wrong magnetic order, or give one to a crystal that really has none."], "values": {"static_permittivity": 21.8, "electronic_permittivity": 4.2, "ionic_permittivity": 17.6, "refractive_index": 2.05, "principal_refractive_indices": [2.02, 2.031, 2.097], "birefringence": 0.077, "reflectance_below_the_gap": 0.118, "electronic_polarisability_Å3_per_formula_unit": 16.5, "static_permittivity_tensor": [[19.0, 0, 0], [0, 24.1, 0], [0, 0, 22.3]], "electronic_permittivity_tensor": [[4.4, 0, 0], [0, 4.08, 0], [0, 0, 4.13]], "born_charges_e": [{"site": "Y1", "mean": 3.89, "tensor": [[3.76, 0, 0], [0, 3.98, -0.02], [0, -0.1, 3.92]]}, {"site": "Y2", "mean": 3.9, "tensor": [[3.95, 0, 0.18], [0, 3.84, 0], [0.16, 0, 3.91]]}, {"site": "Fe", "mean": 3.88, "tensor": [[4.07, 0, -0.61], [0, 3.89, 0], [-0.51, 0, 3.67]]}, {"site": "Sb", "mean": 4.9, "tensor": [[5.02, 0, 0], [0, 4.75, -0.36], [0, -0.23, 4.92]]}, {"site": "O1", "mean": -2.63, "tensor": [[-2.72, 0, 0], [0, -2.53, 0], [0, 0, -2.63]]}, {"site": "O2", "mean": -2.32, "tensor": [[-1.81, 0, 0], [0, -3.04, 0], [0, 0, -2.1]]}, {"site": "O3", "mean": -2.58, "tensor": [[-3.36, 0, 0], [0, -2.02, 0], [0, 0, -2.35]]}, {"site": "O4", "mean": -2.26, "tensor": [[-2.23, -0.08, -0.31], [-0.12, -2.22, -0.32], [-0.35, -0.29, -2.33]]}], "infrared_active_frequencies_cm-1": [46, 95, 100, 114, 136, 137, 163, 174, 174, 181, 182, 201, 226, 231, 239, 270, 285, 299, 315, 317, 340, 344, 355, 356, 394, 415, 422, 452, 456, 473, 510, 626, 650, 672, 753], "permittivity_that_each_adds": [1.24, 0.05, 1.93, 1.64, 0.35, 0.57, 0.59, 0.1, 0.86, 0.18, 0.55, 0.17, 1.39, 0.92, 1.33, 0.02, 0.08, 0.25, 0.27, 0.16, 0.04, 0.98, 0.86, 0.91, 1.28, 0.01, 0.12, 0.11, 0.03, 0.02, 0.19, 0.2, 0.11, 0.08, 0.03], "other_optical_frequencies_cm-1": [82, 126, 176, 215, 219, 239, 271, 273, 304, 312, 325, 328, 347, 416, 422, 431, 432, 489, 499, 526, 549, 570, 576, 615, 706, 713, 748, 788], "highest_polar_longitudinal_frequency_cm-1": 778}, "structure": {"cell": {"a": 7.187, "b": 7.31, "c": 10.213}, "sites": [["Y", "4a", 0, 0, 0], ["Y", "4c", 0.25, 0.25, 0.25], ["Fe", "4d", 0.25, 0.25, 0.75], ["Sb", "4b", 0, 0, 0.5], ["O", "4e", 0, 0.25, 0.1268], ["O", "4e", 0, 0.25, 0.4219], ["O", "4e", 0, 0.25, 0.8377], ["O", "16j", 0.2037, 0.0354, 0.6256]], "relaxed_in": "r²SCAN+U (U = 2.5 eV on Fe)", "starting_structure": "a calculated one from the Materials Project"}, "ground_state": {"method": "r²SCAN+U", "program": "dft", "energy_above_hull_meV_per_atom": 0, "magnetic_order": "antiferromagnetic"}, "notes_on_the_results": {"notes": ["Of the 17.6 that the ions add to the mean permittivity, 1.93 comes from the vibration at 100 cm⁻¹ (kinetic energy 72% Y and 14% Sb) and 1.64 from that at 114 cm⁻¹ (51% Y and 37% Sb). The lowest vibration that adds 0.1 or more is at 46 cm⁻¹ (97% Y), and adds 1.24. The polar vibrations' mean frequency, weighted by what each adds and taken over inverse squares, is 123 cm⁻¹.", "The lowest optical vibration's kinetic energy is 97% Y, and the highest one's 100% O.", "The structure's symmetry forbids piezoelectricity.", "For comparison, the crystal was relaxed again and calculated wholly in PBEsol, with a U of 3.5 eV on Fe. Its volume there is 0.7% smaller. Its gap on the k-mesh is then 1.75 eV. That gives a mean electronic permittivity of 5.13 and a static one of 25.2, with the lowest vibration at 40 cm⁻¹. That relaxation, and any run in PBEsol with phonons or Berry phases, count in this record's times, but not in its values."]}, "run_times": {"this_property": ["r²SCAN+U finite-difference Γ-point phonons with their ground state (22 atoms, 72 k-points, spin-polarised): 14 min on 16 vCPUs (Intel Xeon).", "r²SCAN+U single point with Berry-phase polarisation, 24 runs (22 atoms, 4×4×4 k-mesh, spin-polarised): 17 to 39 s each on 16 vCPUs, summing to 11 min.", "HSE06 single point (22 atoms, 16 k-points, spin-polarised): 36 s on 16 vCPUs (Intel Xeon).", "HSE06 DFPT permittivity and Born charges with their ground state (22 atoms, 16 k-points, further k-points of its own for the field's response, spin-polarised): 6.5 min on 32 vCPUs (Intel Xeon).", "PBEsol+U single point (22 atoms, 48 k-points, spin-polarised): 18 s on 4 vCPUs (AMD EPYC).", "PBEsol+U single point (22 atoms, 144 k-points, spin-polarised): 15 s on 16 vCPUs (AMD EPYC).", "PBEsol+U relaxation (22 atoms, 48 k-points, spin-polarised, 5 steps): 13 s on 16 vCPUs (AMD EPYC).", "PBEsol+U single point with band energies, 3 runs (22 atoms, 144 k-points, spin-polarised): from 16 s (bands at 15 k-points) to 25 s (bands at 79 k-points) on 16 vCPUs (AMD EPYC), summing to 59 s.", "PBEsol+U DFPT Γ-point phonons, permittivity and Born charges with their ground state (22 atoms, 4×4×4 k-mesh, further k-points of its own for the field's response, spin-polarised): 4.0 min on 16 vCPUs (Intel Xeon).", "Together these used 12 vCPU-hours."]}}